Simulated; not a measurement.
{"formula": "MnFeRh4Ga2", "space_group": "P4/mmm", "property": "relaxed structure and formation energy", "method": {"name": "r²SCAN", "program": "dft", "known_error": "On magnetic metals in our tests, it missed measured formation enthalpies by 0.08 eV per atom and volumes by 2% on average. Its competing phases and elements may have used any of our builds. Put on one zero, their energies agreed within 0.13 meV per atom in nine of ten, but about one magnetic run in fifty ended in another state."}, "notes": ["A learned potential took the relaxation's first steps, and DFT finished it. No distortion of lower symmetry was looked for, except any that an order of spins or orbitals brings, so the crystal may be unstable against one.", "The hull is built from a list of measured and predicted phases of these elements, in the same method. Most of those were relaxed by a learned potential and then loosely by DFT, which in a few left the potential's cell as it was.", "In our tests the cohesive energies of 22 transition metals missed by 0.4 eV per atom on average, and a compound carries its elements' errors in proportion.", "The states at the Fermi level are averaged over about 0.1 eV.", "A label such as Ga1 counts that element's sites, in the structure's order.", "Our list of phases has no other structure of this formula, so none was compared.", "r²SCAN puts the magnetic metals Cr, Fe and Co too low in energy beside many of their compounds, so one that has been made can seem unstable, most of all where that element is among its competing phases. In our tests, the formation energies of CoSb, Co₂P, Zr₂Co, HfCo₂, FeGe, FeSi and Cr₃Si lay about 0.1 to 0.2 eV per atom above measured ones, but those of Pt's alloys with Cr or Fe (CrPt₃, FePt, FePt₃ and Fe₃Pt) lay about as far below.", "r²SCAN can give a metal moments that are too large, or that the real one lacks, and can choose the wrong order."], "structure": {"cell": {"a": 4.244, "c": 6.006}, "sites": [["Mn", "1a", 0, 0, 0], ["Fe", "1d", 0.5, 0.5, 0.5], ["Rh", "4i", 0, 0.5, 0.2544], ["Ga", "1b", 0, 0, 0.5], ["Ga", "1c", 0.5, 0.5, 0]], "relaxed_in": "r²SCAN", "before_relaxation": {"source": "a calculated one from the Open Quantum Materials Database", "space_group": "P4/mmm", "cell": {"a": 4.261, "c": 6.013}, "sites": [["Mn", "1a", 0, 0, 0], ["Fe", "1d", 0.5, 0.5, 0.5], ["Rh", "4i", 0, 0.5, 0.2463], ["Ga", "1b", 0, 0, 0.5], ["Ga", "1c", 0.5, 0.5, 0]]}}, "values": {"formation_energy_eV_per_atom": -0.648, "energy_above_hull_meV_per_atom": 0, "cohesive_energy_eV_per_atom": 5.06, "band_gap_eV": 0.0, "states_at_fermi_level_per_eV_per_atom": 0.12, "unenhanced_sommerfeld_coefficient_mJ_per_K2_per_mol_of_atoms": 0.29, "density_g_per_cm3": 10.16, "volume_Å3_per_atom": 13.53, "magnetic_order": "ferromagnetic", "kind_of_order_is_decided_in_this_method": true, "net_moment_μB_per_formula_unit": 9.09, "dimensions_of_bonding": 3, "is_polar": false, "nearest_neighbours_Å": {"Fe–Rh": 2.58, "Rh–Ga": 2.58, "Mn–Rh": 2.62}, "neighbours": {"Mn": "8 Rh at 2.62 Å and 6 Ga at 3.00 Å", "Fe": "8 Rh at 2.58 Å and 6 Ga at 3.00 Å", "Rh": "2 Fe at 2.58 Å, 4 Ga (2 at 2.58 and 2 at 2.62 Å), 2 Mn at 2.62 Å and 6 Rh (1 at 2.95, 4 at 3.00 and 1 at 3.06 Å)", "Ga1": "8 Rh at 2.58 Å, 4 Fe at 3.00 Å and 2 Mn at 3.00 Å", "Ga2": "8 Rh at 2.62 Å, 4 Mn at 3.00 Å and 2 Fe at 3.00 Å"}, "lowest_mixture_of_other_formulas": [{"formula": "Rh2FeGa", "space_group": "Fm-3m", "share_of_atoms": 0.5, "formation_energy_eV_per_atom": -0.548, "structure_is_from": "the Materials Project"}, {"formula": "Rh2MnGa", "space_group": "Fm-3m", "share_of_atoms": 0.5, "formation_energy_eV_per_atom": -0.681, "structure_is_from": "the Materials Project"}], "energy_above_that_mixture_meV_per_atom": -33}, "notes_on_the_results": {"notes": ["The formation energy is relative to antiferromagnetic δ-Mn (lower in r²SCAN than its usual form), ferromagnetic bcc Fe, fcc Rh and α-Ga.", "The relaxed crystal is itself among the listed phases, one from OQMD.", "Its electrons could fill whole bands, but these overlap the next by at least 1.75 eV."]}, "run_times": {"relaxation_and_ground_state": ["The learned potential PET-OMat, first guess at the structure, which DFT may not use (8 atoms): 10 s on 4 vCPUs (AMD EPYC).", "r²SCAN single point, 10 runs (spin-polarised): from 10 s (8 atoms, 96 k-points) to 28 s (16 atoms, 200 k-points, light settings) on 4 vCPUs (AMD EPYC), summing to 2.9 min.", "r²SCAN single point, 7 runs (spin-polarised): from 12 s (16 atoms, 200 k-points, light settings) to 44 s (32 atoms, 128 k-points, light settings) on 16 vCPUs (AMD EPYC), summing to 2.5 min.", "r²SCAN relaxation, 2 runs (spin-polarised): 14 s (8 atoms, 360 k-points, 6 steps) and 21 s (16 atoms, 243 k-points, 4 steps) on 16 vCPUs (AMD EPYC).", "r²SCAN single point with band energies (8 atoms, 768 k-points, bands at 207 k-points, spin-polarised): 14 s on 16 vCPUs (AMD EPYC).", "r²SCAN single point with band energies, 3 runs (8 atoms, 768 k-points, spin-polarised): from 21 s (bands at 4 k-points) to 26 s (bands at 14 k-points) on 4 vCPUs (AMD EPYC), summing to 71 s.", "Together these used 70 vCPU-minutes."]}}